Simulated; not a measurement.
{"formula": "C8H12CuN6O6S2", "space_group": "P2_1/c", "property": "magnetic ground state among collinear orders", "method": {"name": "r²SCAN+rVV10", "program": "dft", "known_error": "On insulators without a U in our tests, it told rightly whether a magnet has a net moment or is an antiferromagnet in 124 of 135, missed measured ordered moments by 0.4 μB on average, and gave an order to 9 of 22 that really have none. Its competing phases and elements may have used any of our builds. Put on one zero, their energies agreed within 0.13 meV per atom in nine of ten, but about one magnetic run in fifty ended in another state."}, "notes": ["The moments are spins alone, and a site's is that within a sphere whose radius is about 0.4 of its atom's shortest bond.", "A label such as O2 counts that element's sites, in the structure's order.", "This is the lowest state found from nine collinear starts.", "Without a U, the gap in r²SCAN+rVV10 of a compound with moments on an open d shell can be several times too narrow."], "caution": "Some of these results are doubtful; see the notes after them.", "structure": {"cell": {"a": 6.512, "b": 15.199, "c": 8.079, "beta": 113.31}, "sites": [["Cu", "2a", 0, 0, 0], ["C", "4e", 0.0882, 0.1126, 0.7407], ["C", "4e", 0.2104, 0.7166, 0.8122], ["C", "4e", 0.2766, 0.0564, 0.748], ["C", "4e", 0.379, 0.7121, 0.3685], ["O", "4e", 0.0812, 0.0899, 0.2918], ["O", "4e", 0.2971, 0.0453, 0.1608], ["O", "4e", 0.441, 0.1103, 0.4204], ["N", "4e", 0.035, 0.598, 0.667], ["N", "4e", 0.2045, 0.656, 0.6966], ["N", "4e", 0.2739, 0.0831, 0.2964], ["H", "4e", 0.2252, 0.0133, 0.6301], ["H", "4e", 0.2991, 0.6477, 0.3366], ["H", "4e", 0.3312, 0.0153, 0.8681], ["H", "4e", 0.418, 0.095, 0.7488], ["H", "4e", 0.4772, 0.7148, 0.5134], ["H", "4e", 0.4892, 0.7199, 0.2974], ["S", "4e", 0.0016, 0.7041, 0.8926]], "relaxed_in": "r²SCAN+rVV10", "starting_structure": "a measured one from the Crystallography Open Database"}, "values": {"magnetic_order": "ferromagnetic", "kind_of_order_is_decided_in_this_method": false, "net_moment_μB_per_formula_unit": 1.0, "magnetisation_T": 0.032, "site_moments_μB": {"Cu": 0.64, "O2": 0.08, "N1": 0.05}}, "ground_state": {"method": "r²SCAN+rVV10", "program": "dft", "energy_above_hull_meV_per_atom": 465}, "notes_on_the_results": {"notes": ["The lowest orders that were compared lie within 1 meV per magnetic atom of each other, so in this method the crystal would order only below about 10 K, if at all, unless other pairs of spins couple more strongly.", "The magnetic order is undecided, since the lowest states are too close to rank with confidence. One of them has opposed spins and no net moment, and the values are for another."]}}